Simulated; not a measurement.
{"formula": "MgAg2Zn9", "space_group": "P6/mmm", "property": "relaxed structure and formation energy", "method": {"name": "r²SCAN", "program": "dft", "known_error": "On alloys and other crystals with few anions or none in our tests, it missed measured formation enthalpies by 0.05 eV per atom and volumes by 1.5% on average. Its competing phases and elements may have used any of our builds. Put on one zero, their energies agreed within 0.13 meV per atom in nine of ten, but about one magnetic run in fifty ended in another state."}, "notes": ["A learned potential took the relaxation's first steps, and DFT finished it. No distortion of lower symmetry was looked for, except any that an order of spins or orbitals brings, so the crystal may be unstable against one.", "The hull is built from a list of measured and predicted phases of these elements, in the same method. Most of those were relaxed by a learned potential and then loosely by DFT, which in a few left the potential's cell as it was.", "In our tests the cohesive energies of 22 transition metals missed by 0.4 eV per atom on average, and a compound carries its elements' errors in proportion.", "The states at the Fermi level are averaged over about 0.1 eV.", "A label such as Zn1 counts that element's sites, in the structure's order.", "The formation energy is relative to hcp Mg, fcc Ag and hcp Zn.", "Our list of phases has no other structure of this formula, so none was compared."], "structure": {"cell": {"a": 8.689, "c": 2.853}, "sites": [["Mg", "1a", 0, 0, 0], ["Ag", "2c", "1/3", "2/3", 0], ["Zn", "3f", 0.5, 0, 0], ["Zn", "6m", 0.1741, 0.3482, 0.5]], "relaxed_in": "r²SCAN", "before_relaxation": {"source": "a calculated one from the Alexandria database", "space_group": "P6/mmm", "cell": {"a": 8.732, "c": 2.991}, "sites": [["Mg", "1a", 0, 0, 0], ["Ag", "2c", "1/3", "2/3", 0], ["Zn", "3f", 0.5, 0, 0], ["Zn", "6m", 0.1756, 0.3512, 0.5]]}}, "values": {"formation_energy_eV_per_atom": 0.013, "energy_above_hull_meV_per_atom": 83, "cohesive_energy_eV_per_atom": 1.71, "band_gap_eV": 0.0, "states_at_fermi_level_per_eV_per_atom": 0.22, "unenhanced_sommerfeld_coefficient_mJ_per_K2_per_mol_of_atoms": 0.52, "density_g_per_cm3": 7.37, "volume_Å3_per_atom": 15.55, "magnetic_order": "none", "dimensions_of_bonding": 3, "is_polar": false, "nearest_neighbours_Å": {"Ag–Zn": 2.51, "Zn–Zn": 2.62, "Mg–Mg": 2.85}, "neighbours": {"Mg": "2 Mg at 2.85 Å and 12 Zn at 2.98 Å", "Ag": "9 Zn (3 at 2.51 and 6 at 2.79 Å) and 2 Ag at 2.85 Å", "Zn1": "2 Ag at 2.51 Å (180° apart) and 10 Zn (8 at 2.84 and 2 at 2.85 Å) [cuboctahedron]", "Zn2": "8 Zn (2 at 2.62, 4 at 2.84 and 2 at 2.85 Å), 2 Ag at 2.79 Å and 2 Mg at 2.98 Å [anticuboctahedron]"}, "lowest_mixture_of_other_formulas": [{"formula": "AgZn5", "space_group": "P-62m", "share_of_atoms": 0.5, "formation_energy_eV_per_atom": -0.032, "structure_is_from": "OQMD"}, {"formula": "MgAgZn4", "space_group": "F-43m", "share_of_atoms": 0.5, "formation_energy_eV_per_atom": -0.109, "structure_is_from": "Alexandria"}], "energy_above_that_mixture_meV_per_atom": 83}, "notes_on_the_results": {"notes": ["No lower state came from starting with parallel spins."]}, "run_times": {"relaxation_and_ground_state": ["The learned potential PET-MAD, first guess at the structure, which DFT may not use (12 atoms): 11 s on 4 vCPUs (Intel Xeon).", "r²SCAN single point, 5 runs (12 atoms): from 11 s (192 k-points, light settings) to 18 s (192 k-points, spin-polarised, light settings) on 4 vCPUs (Intel Xeon), summing to 80 s.", "r²SCAN relaxation, 2 runs (12 atoms): 5 s (325 k-points, 5 steps) and 15 s (612 k-points, 4 steps) on 16 vCPUs.", "r²SCAN single point with band energies (12 atoms, 350 k-points, bands at 138 k-points): 11 s on 16 vCPUs (Intel Xeon).", "Together these used 14 vCPU-minutes."]}}